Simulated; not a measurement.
{"property": "hyperfine couplings of a paramagnetic defect, as ESR and ENDOR would see them", "host": "monoclinic ZrO₂", "formula": "ZrO2", "defect": "Al on a site of Zr next to an interstitial F", "symbol": "Al_Zr–F_i", "charge": -1, "spin_S": "1/2", "method": "Every coupling is calculated by DFT, and not measured, in the plane-wave PAW program VASP 6.6.1 (a patched build), with the tensors as in Szász, Hornos, Marsman and Gali (Phys. Rev. B 88, 075202). Each is under its method's name: the screened hybrid HSE06; DD-PBE0, an unscreened hybrid with a share of 1/ε∞ = 0.206 of exact exchange (with ε∞ from r²SCAN in our DFT code); the meta-GGA r²SCAN; or the GGA PBEsol. With less exact exchange a trapped carrier tends to spread further. The cell has 144 sites, on r²SCAN's lattice from our DFT code, with the Γ point alone, a cutoff of 400 eV and the PAW files Al_GW, F, O and Zr_sv_GW. The starting structure and the spin came from an earlier search over sites, shapes and spins, in r²SCAN and HSE06 in our DFT code. HSE06 relaxed it at that spin, aiming at forces under 0.05 eV/Å. Each method was then made self-consistent at that one structure and spin, from HSE06's orbitals. The contact term includes VASP's perturbative term for the core's polarisation at F and O, which VASP finds with a GGA's potential in every method. It leaves out the frozen core's polarisation at Al and Zr. The calculation is scalar-relativistic, with no spin–orbit coupling, and so has no g shift and no orbital term. It has no vibrations either. Nuclear spins, moments and abundances are from EasySpin's table, after Stone (IAEA INDC(NDS)-0658 and 0650).", "lab_check": "For nuclei other than transition-metal guests' own, the method passed its check against 73 measured couplings of 45 centres: HSE06's median error in a coupling's size was 7%, with 65 within 30%. DD-PBE0's was 7%, r²SCAN's 10% and PBEsol's 19%. HSE06's median error in 16 measured quadrupole couplings' sizes was 8%, and 58 of 71 centres had the point group of their source's model. Signs weren't checked, and many of the measured values were read from abstracts or from others' tables. Another 8 measured centres have no finished calculation.", "known_error": "In tests in HSE06 on a few centres, the largest coupling of the atom with the most spin changed by up to 7% in a cell twice as large (5 centres, in SiC, AlN, Si₃N₄ and HfO₂), by up to 3% with a higher cutoff and finer grids (9 centres), and by under 1% when relaxed further (10). In the first two of those tests, weaker couplings changed by up to 11% and 6%. All of those were at the Γ point. For five more centres in smaller cells of InGaZnO₄, In₂O₃ and ZnO, three of them at a mean-value point, the higher cutoff and finer grids changed none by over 4%. In narrower gaps the spin reaches further, and the errors are larger: for Se⁺ in Si, in PBEsol, 512 sites on a mesh changed the nearest Si's coupling by about 20%, and a weaker one by over a factor of two. Each PAW file was tested on a few small radicals or free ions, against all-electron X2C in PySCF in the same functional, with the coupling's operator by our own code. Each isotope below has VASP's error in a for the worst test with s-like spin, and for the worst with pure p or d spin, whose a comes from polarisation alone, where there was such a test. Those errors are percentages of the all-electron HSE06 value, and a positive one lies on the side away from zero. With p or d spin, much of r²SCAN's and PBEsol's difference from HSE06 in a is this error in the core's treatment, so b and the atoms' spins compare the functionals more fairly. The field gradients weren't tested in that way. Quadrupole couplings of B, Zn, Ga, Ge and In may be somewhat off. Searching 61 defects again, with three times the random moves, found a lower state at 7 of their 183 stable charges (4%).", "definitions": "Couplings are for H = S·A·I, with the state's whole spin S, and include the sign of the isotope's magnetic moment. The isotropic part a is the contact term. The axial part b is half of the dipolar principal value of largest size, so an axial tensor has a + 2b along its axis and a − b across it. At g = 2, 28.0 MHz splits a line by 1 mT. Vzz is the electric field gradient's principal value of largest size, and η is |Vxx − Vyy|/|Vzz|. In the methods other than HSE06, b and Vzz are from the principal values whose axes lie nearest to HSE06's. An atom's spin is the net spin, in electrons, of all the space that is nearer to it than to any other atom, so a vacancy's is shared among its neighbours. The parts by angular momentum are those within its PAW sphere, which misses much of a diffuse orbital and can take in some of a neighbour's. Places are in Å from the defect's middle. They and the axes are in the Cartesian frame of the primitive cell below. A small v is a vacancy.", "notes": ["In the search this charge was never the lowest, at any Fermi level in the gap, so it would be seen only out of equilibrium, as after light or irradiation.", "The quadrupole coupling of Al may be somewhat too small, through its PAW file.", "A small a of Zr is rough, and wasn't used in finding the point group. The couplings were calculated with VASP's fine grid doubled. "], "structure_in_HSE06": {"in_words": "One O lies between the sites, with 4 O at 2.07 to 2.68 Å, 3 Zr at 2.21 to 2.26 Å and 1 F at 2.40 Å. One F lies between the sites, with 3 Zr at 2.15 to 2.64 Å, 7 O at 2.40 to 2.77 Å and 1 Al at 2.68 Å. One Al lies 0.32 Å from a 7-fold site of Zr, with 5 O at 1.83 to 2.14 Å. A 3-fold site of O is empty, 1.49 Å from the O, 1.11 Å from the F and 2.41 Å from the Al. A host's atom between the sites, with an empty site beside it, has sometimes just swung aside, with its bonds whole.", "atoms_as_element_x_y_z_spin": ["O 0.24 0.41 -1.68 0.62", "F -0.71 -0.90 0.08 0.00", "Al 0.59 0.54 1.92 0.00", "O -0.55 -0.77 2.51 0.00", "O 1.30 1.95 2.94 0.00", "O -0.85 1.53 1.21 0.00", "Zr -1.67 0.97 -0.63 0.00", "O 1.81 -0.34 0.73 0.00", "Zr 1.00 -1.56 -1.04 -0.01", "O 0.37 -1.12 -3.07 0.35", "O 1.79 -0.50 3.35 0.00", "Zr 1.42 0.63 -3.56 -0.02", "O -3.05 -0.52 0.66 0.00", "O -0.60 -2.84 -1.46 0.00", "O -0.71 2.68 -1.27 0.03", "O 2.67 -0.51 -1.92 0.00", "Zr -2.18 -1.95 2.02 0.00", "O 2.22 2.12 -2.28 0.00", "O 1.85 2.32 0.30 0.00", "O -0.23 1.78 -3.99 0.00", "O -2.51 -0.50 -1.99 0.00", "O -1.05 -3.49 1.28 0.00"]}, "spin_on_all_atoms_by_element": {"HSE06": {"Al": 0.0, "F": 0.0, "O": 1.04, "Zr": -0.04}, "DD-PBE0": {"Al": 0.0, "F": 0.0, "O": 1.03, "Zr": -0.04}, "r²SCAN": {"Al": 0.0, "F": 0.0, "O": 1.03, "Zr": -0.04}, "PBEsol": {"Al": 0.0, "F": 0.0, "O": 1.02, "Zr": -0.02}}, "isotopes": {"¹⁷O": {"I": "5/2", "γ/2π_MHz/T": -5.774, "Q_barn": -0.0256, "natural_abundance_percent": 0.038, "tests_on_radicals": {"with s-like spin": {"all_electron_a_in_HSE06_MHz": -275, "VASP's_error_percent": {"HSE06": 3, "r²SCAN": 15, "PBEsol": 6}}, "with pure p spin": {"all_electron_a_in_HSE06_MHz": -58.8, "VASP's_error_percent": {"HSE06": 5, "r²SCAN": 69, "PBEsol": 19}}, "VASP's_error_in_b_in_HSE06_percent": 2}}, "¹⁹F": {"I": "1/2", "γ/2π_MHz/T": 40.078, "natural_abundance_percent": 100.0, "tests_on_radicals": {"with s-like spin": {"all_electron_a_in_HSE06_MHz": 999, "VASP's_error_percent": {"HSE06": -1, "r²SCAN": 7, "PBEsol": 0}}, "with pure p spin": {"all_electron_a_in_HSE06_MHz": 153, "VASP's_error_percent": {"HSE06": 32, "r²SCAN": 205, "PBEsol": 59}}, "VASP's_error_in_b_in_HSE06_percent": 1}}, "²⁷Al": {"I": "5/2", "γ/2π_MHz/T": 11.103, "Q_barn": 0.1466, "natural_abundance_percent": 100.0, "tests_on_radicals": {"with s-like spin": {"all_electron_a_in_HSE06_MHz": 640, "VASP's_error_percent": {"HSE06": -1, "r²SCAN": -5, "PBEsol": 0}}, "with pure p spin": {"all_electron_a_in_HSE06_MHz": -118, "VASP's_error_percent": {"HSE06": 4, "r²SCAN": 11, "PBEsol": -4}}, "VASP's_error_in_b_in_HSE06_percent": 0}}, "⁹¹Zr": {"I": "5/2", "γ/2π_MHz/T": -3.975, "Q_barn": -0.176, "natural_abundance_percent": 11.22, "tests_on_radicals": {"with pure d spin": {"all_electron_a_in_HSE06_MHz": 241, "VASP's_error_percent": {"HSE06": 16, "r²SCAN": 58}}, "with s-like spin": {"all_electron_a_in_HSE06_MHz": -255, "VASP's_error_percent": {"HSE06": -12, "r²SCAN": -9, "PBEsol": -10}}, "VASP's_error_in_b_in_HSE06_percent": 0}}}, "about_the_shells": "No symmetry was imposed on the runs. The approximate point group has those of the crystal's operations that keep the nearby atoms within 0.07 Å (0.2 Å in a flexible network, if its bonds match), and the main spins and their couplings within 15%, in HSE06 or on a mesh if one was run. Spins and tensors are averaged over it, since the supercell and its k-point often have less symmetry than the defect. Where they split like nuclei by more than that, the group found is too low. A shell is the nuclei of one element that lie about as far from the defect's middle and whose principal values match within about 5% of the largest, by symmetry or by chance. Its values are their mean, and its place, neighbours and axis are those of one of them. Only the defect's own atoms, those with the most spin and the most strongly coupled are given, and none that lies nearly as close to the defect's image in the next cell. The values are for one frozen structure, whose spin can be gathered on fewer atoms than ESR finds. A real centre that hops or tunnels between like distortions shows their average, and one on another of the host's sites may differ.", "approximate_point_group": "C1", "shells": [{"nucleus": "¹⁷O", "count": 1, "role": "the defect's own and the one with the most spin in HSE06", "place_Å": "0.24 0.41 -1.68", "neighbours": "1 O at 2.07 Å and 3 Zr at 2.21 to 2.26 Å", "spin_on_each_atom": {"HSE06": 0.624, "DD-PBE0": 0.611, "r²SCAN": 0.592, "PBEsol": 0.539}, "spin_in_its_sphere_in_HSE06": {"s": 0.011, "p": 0.53}, "isotropic_a_MHz": {"HSE06": -56.1, "DD-PBE0": -51.3, "r²SCAN": -88.3, "PBEsol": -35.9}, "core's_part_of_a_in_HSE06_MHz": 86.7, "axial_b_MHz": {"HSE06": -99.3, "DD-PBE0": -97.4, "r²SCAN": -94.5, "PBEsol": -83.7}, "principal_values_in_HSE06_MHz": [-255, 43.5, 42.9], "axis_of_b_in_HSE06": "0.23 0.76 0.61", "quadrupole_coupling_eQVzz/h_MHz": {"HSE06": -9.29, "DD-PBE0": -9.04, "r²SCAN": -8.6, "PBEsol": -7.36}, "η_in_HSE06": 0.15}, {"nucleus": "¹⁹F", "count": 1, "role": "the defect's own", "place_Å": "-0.71 -0.90 0.08", "from_the_nearest_atom_with_the_most_spin_Å": 2.4, "neighbours": "3 Zr at 2.15 to 2.64 Å and 3 O at 2.40 to 2.44 Å", "spin_on_each_atom": {"HSE06": 0.0, "DD-PBE0": 0.0, "r²SCAN": 0.0, "PBEsol": 0.001}, "spin_in_its_sphere_in_HSE06": {"p": 0.001}, "isotropic_a_MHz": {"HSE06": -6.57, "DD-PBE0": -6.15, "r²SCAN": -6.87, "PBEsol": -5.16}, "core's_part_of_a_in_HSE06_MHz": -0.93, "axial_b_MHz": {"HSE06": -2.78, "DD-PBE0": -2.87, "r²SCAN": -3.01, "PBEsol": -3.6}, "principal_values_in_HSE06_MHz": [-12.1, -6.43, -1.14]}, {"nucleus": "²⁷Al", "count": 1, "role": "the defect's own", "place_Å": "0.59 0.54 1.92", "from_the_nearest_atom_with_the_most_spin_Å": 3.62, "neighbours": "5 O at 1.83 to 2.14 Å", "spin_on_each_atom": {"HSE06": 0.0, "DD-PBE0": 0.0, "r²SCAN": 0.0, "PBEsol": 0.0}, "isotropic_a_MHz": {"HSE06": -0.22, "DD-PBE0": -0.21, "r²SCAN": -0.24, "PBEsol": -0.29}, "axial_b_MHz": {"HSE06": 0.31, "DD-PBE0": 0.31, "r²SCAN": 0.3, "PBEsol": 0.28}, "principal_values_in_HSE06_MHz": [-0.55, -0.51, 0.41], "axis_of_b_in_HSE06": "0.11 0.01 0.99", "quadrupole_coupling_eQVzz/h_MHz": {"HSE06": 6.83, "DD-PBE0": 6.8, "r²SCAN": 6.55, "PBEsol": 6.68}, "η_in_HSE06": 0.38}, {"nucleus": "¹⁷O", "count": 1, "place_Å": "0.37 -1.12 -3.07", "from_the_nearest_atom_with_the_most_spin_Å": 2.07, "neighbours": "1 O at 2.07 Å and 3 Zr at 2.09 to 2.18 Å", "spin_on_each_atom": {"HSE06": 0.354, "DD-PBE0": 0.357, "r²SCAN": 0.356, "PBEsol": 0.358}, "spin_in_its_sphere_in_HSE06": {"s": 0.009, "p": 0.309}, "isotropic_a_MHz": {"HSE06": -54.0, "DD-PBE0": -50.0, "r²SCAN": -68.8, "PBEsol": -35.4}, "core's_part_of_a_in_HSE06_MHz": 51.6, "axial_b_MHz": {"HSE06": -59.5, "DD-PBE0": -59.7, "r²SCAN": -59.4, "PBEsol": -57.3}, "principal_values_in_HSE06_MHz": [-173, 5.71, 5.26], "axis_of_b_in_HSE06": "-0.26 0.72 0.64", "quadrupole_coupling_eQVzz/h_MHz": {"HSE06": -3.92, "DD-PBE0": -4.0, "r²SCAN": -3.98, "PBEsol": -4.0}, "η_in_HSE06": 0.31}, {"nucleus": "¹⁷O", "count": 1, "place_Å": "-0.71 2.68 -1.27", "from_the_nearest_atom_with_the_most_spin_Å": 2.49, "neighbours": "3 Zr at 2.06 to 2.15 Å", "spin_on_each_atom": {"HSE06": 0.032, "DD-PBE0": 0.034, "r²SCAN": 0.041, "PBEsol": 0.05}, "spin_in_its_sphere_in_HSE06": {"s": 0.001, "p": 0.029}, "isotropic_a_MHz": {"HSE06": -6.52, "DD-PBE0": -6.18, "r²SCAN": -8.51, "PBEsol": -4.61}, "core's_part_of_a_in_HSE06_MHz": 4.78, "axial_b_MHz": {"HSE06": -5.97, "DD-PBE0": -6.22, "r²SCAN": -7.28, "PBEsol": -8.22}, "principal_values_in_HSE06_MHz": [-18.5, -0.62, -0.47], "axis_of_b_in_HSE06": "-0.62 0.78 0.07", "quadrupole_coupling_eQVzz/h_MHz": {"HSE06": -1.06, "DD-PBE0": -1.02, "r²SCAN": -0.89, "PBEsol": -0.78}, "η_in_HSE06": 0.7}, {"nucleus": "⁹¹Zr", "count": 1, "place_Å": "1.00 -1.56 -1.04", "from_the_nearest_atom_with_the_most_spin_Å": 2.21, "neighbours": "7 O at 2.09 to 2.29 Å and 1 F at 2.15 Å", "spin_on_each_atom": {"HSE06": -0.015, "DD-PBE0": -0.014, "r²SCAN": -0.013, "PBEsol": -0.01}, "spin_in_its_sphere_in_HSE06": {"s": -0.003, "p": -0.001, "d": -0.011}, "isotropic_a_MHz": {"HSE06": 12.7, "DD-PBE0": 12.7, "r²SCAN": 11.0, "PBEsol": 9.39}, "axial_b_MHz": {"HSE06": 0.78, "DD-PBE0": 0.73, "r²SCAN": 0.74, "PBEsol": 0.57}, "principal_values_in_HSE06_MHz": [14.3, 12.2, 11.8], "axis_of_b_in_HSE06": "0.49 -0.44 0.75", "quadrupole_coupling_eQVzz/h_MHz": {"HSE06": -27.3, "DD-PBE0": -27.3, "r²SCAN": -26.6, "PBEsol": -27.1}, "η_in_HSE06": 0.66}, {"nucleus": "⁹¹Zr", "count": 1, "place_Å": "1.42 0.63 -3.56", "from_the_nearest_atom_with_the_most_spin_Å": 2.23, "neighbours": "8 O at 2.05 to 2.36 Å", "spin_on_each_atom": {"HSE06": -0.015, "DD-PBE0": -0.015, "r²SCAN": -0.014, "PBEsol": -0.011}, "spin_in_its_sphere_in_HSE06": {"s": -0.003, "p": -0.001, "d": -0.011}, "isotropic_a_MHz": {"HSE06": 13.5, "DD-PBE0": 12.9, "r²SCAN": 12.2, "PBEsol": 10.1}, "axial_b_MHz": {"HSE06": 0.41, "DD-PBE0": 0.39, "r²SCAN": 0.41, "PBEsol": 0.35}, "principal_values_in_HSE06_MHz": [14.3, 13.3, 12.8], "axis_of_b_in_HSE06": "0.72 -0.10 -0.68", "quadrupole_coupling_eQVzz/h_MHz": {"HSE06": 24.6, "DD-PBE0": 24.5, "r²SCAN": 24.0, "PBEsol": 24.0}, "η_in_HSE06": 0.66}, {"nucleus": "¹⁷O", "count": 1, "place_Å": "-0.23 -3.52 -4.01", "from_the_nearest_atom_with_the_most_spin_Å": 4.6, "neighbours": "3 Zr at 2.05 to 2.11 Å", "spin_on_each_atom": {"HSE06": 0.017, "DD-PBE0": 0.018, "r²SCAN": 0.022, "PBEsol": 0.029}, "spin_in_its_sphere_in_HSE06": {"s": 0.001, "p": 0.014}, "isotropic_a_MHz": {"HSE06": -4.32, "DD-PBE0": -4.31, "r²SCAN": -6.07, "PBEsol": -4.17}, "core's_part_of_a_in_HSE06_MHz": 2.37, "axial_b_MHz": {"HSE06": -2.94, "DD-PBE0": -3.13, "r²SCAN": -3.83, "PBEsol": -4.65}, "principal_values_in_HSE06_MHz": [-10.2, -1.48, -1.29], "axis_of_b_in_HSE06": "0.49 0.87 0.07", "quadrupole_coupling_eQVzz/h_MHz": {"HSE06": -0.83, "DD-PBE0": -0.79, "r²SCAN": -0.67, "PBEsol": -0.64}, "η_in_HSE06": 0.32}], "agreement_between_methods": {"about": "Each is against HSE06. The overlap is 1 − Σ|s − s′|/Σ(|s| + |s′|) over all atoms, and is 1 where their spins are the same. The counts and the mean are over the shells above that have a principal value of 5 MHz or more in HSE06, and the mean is of the changes' sizes, in the principal value whose axis lies nearest to that of HSE06's largest. DD-PBE0 has nearly HSE06's share of exact exchange in this host, so their agreement is little test.", "DD-PBE0": {"overlap_of_the_atoms'_spins": 0.99, "shells_with_the_same_sign_of_a": "7 of 7", "same_strongest_shell": true, "mean_change_in_the_largest_principal_value_percent": 2}, "r²SCAN": {"overlap_of_the_atoms'_spins": 0.97, "shells_with_the_same_sign_of_a": "7 of 7", "same_strongest_shell": true, "mean_change_in_the_largest_principal_value_percent": 15}, "PBEsol": {"overlap_of_the_atoms'_spins": 0.92, "shells_with_the_same_sign_of_a": "7 of 7", "same_strongest_shell": true, "mean_change_in_the_largest_principal_value_percent": 19}}, "host_crystal": {"space_group": "P2_1/c", "primitive_cell_Å": ["5.1534 0.0000 -0.0098", "0.0000 5.2249 0.0000", "-0.8617 0.0000 5.2606"], "supercell_matrix": [[-1, -2, -1], [1, -2, 1], [-2, 1, 1]], "nearest_image_Å": 12.5}, "run_times": ["a rough start in PBEsol or PBEsol+U, an HSE06 relaxation, and the couplings in HSE06 and then in the three other methods, in VASP (145 atoms): 7,578 s on 16 vCPUs (Intel Xeon)."]}